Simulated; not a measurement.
{"formula": "ZnBe2S3", "space_group": "Fdd2", "property": "point defect", "of": {"defect": "Li on Zn's site"}, "method": {"name": "r²SCAN supercell at one k-point, searched from several starting structures in PBEsol, corrected for its size, and set against HSE06's band edges", "program": "VASP 6.6.1, with our DFT code for the band edges and the permittivity, and pydefect 0.10.1 for the correction", "known_error": "Twenty-four acceptors' levels were 0.26 eV from measured ones on average, and mostly too deep, and localised holes were up to 0.8 eV too deep; formation energies were 0.5 eV off for Schottky and Frenkel pairs, nearly all in halides, and a like calculation of neutral oxygen vacancies was 0.8 eV off."}, "notes": ["Charges from +1 to −1 were calculated, in a supercell of 72 atoms whose images lie 10.0 Å apart. There, at one mean-value k-point, away from Γ, VASP relaxed ten defect structures with PBEsol, and then, with r²SCAN, the best at each charge that the defect held. A relaxation stops, often at its first step in the second functional, once it is predicted to gain under 4 meV more in the first or 8 meV in the second, and that gain is counted. One that runs out of steps may have up to 50 meV left. The size correction (after Kumagai and Oba) uses a static permittivity of 7.7 to 7.8 by axis.", "The remaining notes are on the crystal's structure and ground state.", "The gap in r²SCAN is typically 20 to 30% too narrow, by our tests."], "caution": "Some of these results are doubtful; see the notes after them.", "values": {"host_band_gap_eV": 4.1, "stable_charges": [0, -1], "further_charges_may_be_stable": true, "transition_levels": [{"charges": "0/-1", "above_valence_band_eV": 0.57, "below_conduction_band_eV": 3.54}], "formation_energy_with_fermi_level_at_valence_band_top_eV": {"+1": 1.4, "0": 1.24, "-1": 1.8}, "formation_energy_with_fermi_level_in_mid_gap_eV": -0.25, "growth_for_these_energies": {"favours_the_defect": "most", "chemical_potentials_from_elements_at_0_K_eV": {"Li": -2.27, "Zn": -1.96}, "in_equilibrium_with": ["the phases into which the crystal would decompose, in its place", "elemental S", "solid ZnS from the Materials Project", "solid Li₂S from the Materials Project"]}, "unpaired_electrons": {"0": 1, "-1": 0}}, "structure": {"cell": {"a": 7.148, "b": 21.424, "c": 10.031}, "sites": [["Zn", "16b", 0.0017, 0.1696, 0], ["Be", "8a", 0, 0, 0.0005], ["Be", "8a", 0, 0, 0.4999], ["Be", "16b", 0.0009, 0.1656, 0.4991], ["S", "16b", 0.0018, 0.2576, 0.1332], ["S", "16b", 0.0161, 0.4212, 0.6233], ["S", "16b", 0.0162, 0.0825, 0.6174]], "relaxed_in": "r²SCAN", "starting_structure": "a calculated one from the Alexandria database"}, "ground_state": {"method": "r²SCAN", "program": "our DFT code", "energy_above_hull_meV_per_atom": 19, "magnetic_order": "none"}, "notes_on_the_results": {"notes": ["Aligned by the mean electrostatic potential, HSE06's valence-band top lies 0.46 eV below r²SCAN's, and its conduction-band bottom 0.09 eV above r²SCAN's, whose gap is 3.56 eV with the supercell's settings. Unless it is said below, a deep level stays put while those edges move, so its depth changes by that edge's shift.", "At the level (0/−1) the hole is localised on a single S (one with 2 Be, 1 Li and 1 Zn neighbours), though it is at the point of spreading. Its energy is taken from the orbital that it empties, in the distorted cell with that orbital filled, since r²SCAN would spread it out, and moves with the valence-band top from r²SCAN to HSE06. In our tests holes that spread this far over their neighbours came out 0.2 to 0.3 eV too deep in a cell of the usual size. It isn't known whether the defect can turn positive, since no starting structure put a second hole into the first one's distortion.", "At a charge of −1, it has 4 S at 2.33 Å, where Zn had 4 S at 2.31 Å. At a charge of 0 the defect has the localised hole. 44% of its orbital is on one S, with 13% on another S nearby. The first S's 2 bonds to Be, of 2.06 Å, lengthen by 0.06 Å, its bond to Zn, of 2.27 Å, lengthens by 0.06 Å, and its bond to Li, of 2.31 Å, lengthens by 0.32 Å. The S moves 0.23 Å relative to those neighbours.", "At a charge of +1 it or the atoms near it can rearrange, but the best such structure that was found misses being stable by 0.17 eV where it comes nearest: it has 4 S at 2.22 to 2.37 Å, where Zn had 4 S at 2.31 Å, and lies 0.5 Å off the site, and one S atom has moved 1.0 Å off its site, and two S have formed a bond of 2.14 Å.", "These energies put the crystal 19 meV per atom above its competing phases of other formulas, which is within the functional's error, so it is taken as level with them, which narrows the chemical potentials' range or fixes them.", "The following capture's numbers are only for information, and aren't settled, since the carrier is loosely trapped, and in GaN such a one's emission came out 0.8 eV too low. At a charge of 0 the defect can capture an electron from the conduction-band bottom, which frees 3.53 eV. The atoms then move, by 1.8 amu^½ Å in mass-weighted distance, and give 0.55 eV to phonons, so the emission peaks at 2.98 eV. Of that relaxation, 0.12 eV is the correction for the cell's size, mostly for the ions' polarisation beyond it. The motion and its forces are only those within the cell. By the forces that set off that motion, the phonons' mean energy is 49 meV, and so the Huang–Rhys factor is 11. That makes the band 0.39 eV wide at half its height in the cold, and 0.45 eV at 300 K. The two states' parabolas cross 4.0 eV up, which is the classical barrier to capture without light. Any error in HSE06's gap passes into these energies.", "With the Fermi level less than 2.30 eV below the conduction-band bottom its energy is below zero, so it would form until it had pushed the Fermi level back.", "Only the nearest neighbours are listed, so longer bonds may be left out. HSE06 often makes so wide a gap too narrow, by a few tenths of an eV or, in the widest, by over 2 eV, so levels may lie further from one edge or both than is given, and one just inside the true gap may be missed. The edges' error also passes into the formation energies of charged states, and of those with a shallow or localised carrier."]}, "run_times": {"this_property": ["Our DFT code, r²SCAN single point (24 atoms, 32 k-points): 13 s on 4 vCPUs (Intel Xeon).", "Our DFT code, HSE06 single point with band energies (24 atoms, 15 k-points, bands at 1 k-point): 45 s on 16 vCPUs (AMD EPYC).", "Our DFT code, r²SCAN single point with band energies (24 atoms, 63 k-points, bands at 4 k-points): 18 s on 4 vCPUs (Intel Xeon).", "Our DFT code, r²SCAN DFPT Γ-point phonons, permittivity and Born charges with their ground state (24 atoms, 32 k-points, further k-points of its own for the field's response): 78 s on 16 vCPUs (AMD EPYC).", "pydefect, finite-size charge corrections, 16 runs: 2 to 6 s each on 4 vCPUs (AMD EPYC), summing to 59 s.", "Its runs, timed or not, include those on the perfect crystal, and any on an element, but not those behind its hull of competing phases."]}}